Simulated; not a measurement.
{"formula": "BeCdSi2As4", "space_group": "I-4", "property": "surface energy and band edges", "of": {"face": "(1 0 0)", "termination": "2 As, with BeCdSi2 at 1.30 Å beneath it as cut"}, "method": {"name": "r²SCAN on a slab, with HSE06 for the band edges that are marked so", "program": "dft", "known_error": "In our tests on ten faces, ionisation energies were on average 0.4 eV off in HSE06 and 0.8 in r²SCAN, and up to 1.1 and 1.7 too low (MgO), and seven faces' affinities 0.3 and 0.4 eV off on average, and up to 0.9 and 1.2; the surface energy is untested."}, "notes": ["The band edges are the crystal's own, and leave out the face's states in the gap.", "The cut parts a slightly buckled plane of atoms, and a face that ends in the whole plane can have very different values.", "The cut breaks 6.5 Cd–As (2.58 Å), 3.3 Be–As (2.31 Å) and 3.3 Si–As (2.39 Å) bonds per nm², for the two new faces together.", "The slab is bare and stoichiometric. A learned potential (PET-OMat) chose its cut and starting positions, from which r²SCAN relaxed it, with its middle held. A reconstruction may have been missed.", "The remaining notes are on the crystal's structure and ground state.", "The gap in r²SCAN is typically 20 to 30% too narrow, by our tests."], "caution": "Some of these results are doubtful; see the notes after them.", "values": {"surface_energy_J_per_m2": 0.7, "ionisation_energy_eV": 5.17, "electron_affinity_eV": 3.73, "ionisation_energy_hse06_eV": 5.34, "electron_affinity_hse06_eV": 3.54, "gap_at_face_eV": 1.32, "filled_surface_states_above_valence_top_eV": 0.12, "tensile_surface_stress_averaged_over_directions_N_per_m": 1.3, "outer_atoms_move_out_from_slab_middle_A": {"As": -0.08}}, "structure": {"cell": {"a": 5.594, "c": 10.926}, "sites": [["Be", "2a", 0, 0, 0], ["Cd", "2c", 0, 0.5, 0.25], ["Si", "2b", 0, 0, 0.5], ["Si", "2d", 0, 0.5, 0.75], ["As", "8g", 0.2263, 0.262, 0.8851]], "relaxed_in": "r²SCAN", "starting_structure": "a calculated one from the Open Quantum Materials Database", "slab": {"atoms": 48, "thickness_A": 16.8, "surface_cell": {"a": 5.59, "b": 10.93, "gamma": 90.0}}}, "ground_state": {"method": "r²SCAN", "program": "dft", "energy_above_hull_meV_per_atom": 44, "magnetic_order": "none"}, "notes_on_the_results": {"notes": ["Relaxing forms new As–As bonds of 2.55 Å.", "It moves Cd atoms by up to 1.1 Å, so the values are of a face that has rearranged, and may no longer end as it was cut."]}, "run_times": {"this_property": ["The learned potential PET-OMat, first guess at the structure, which DFT may not use (8 atoms): 10 s on 4 vCPUs (Intel Xeon).", "The learned potential PET-OMat, screening and relaxations of candidate slabs, 3 runs (at most 128 atoms): from 58 s (1 face) to 3.8 min (14 faces) on 16 vCPUs, summing to 5.8 min.", "r²SCAN relaxation in a fixed cell (32 atoms, 6 k-points, cell with vacuum, 5 steps): 99 s on 4 vCPUs (Intel Xeon Platinum 8259CL).", "r²SCAN relaxation in a fixed cell, 6 runs (cell with vacuum): from 20 s (24 atoms, 9 k-points, 5 steps) to 2.4 min (40 atoms, 42 k-points, 7 steps) on 16 vCPUs (AMD EPYC), summing to 5.5 min.", "r²SCAN single point, 7 runs: from 9 s (8 atoms, 72 k-points) to 57 s (32 atoms, 8 k-points, cell with vacuum) on 4 vCPUs, summing to 3.0 min.", "r²SCAN single point, 14 runs: from 11 s (24 atoms, 12 k-points, cell with vacuum) to 3.3 min (40 atoms, 81 k-points, cell with vacuum) on 16 vCPUs, summing to 14 min.", "r²SCAN single point with band energies, 2 runs (cell with vacuum): 66 s (48 atoms, 8 k-points, bands at 18 k-points) and 78 s (40 atoms, 25 k-points, bands at 20 k-points) on 16 vCPUs (AMD EPYC).", "r²SCAN single point with band energies, 2 runs (8 atoms, bands at 1 k-point): 7 s (4×4×4 k-mesh) and 9 s (5×5×5 k-mesh) on 4 vCPUs (AMD EPYC).", "HSE06 single point with band energies (8 atoms, 5×5×5 k-mesh, bands at 3 k-points): 26 s on 16 vCPUs (AMD EPYC).", "HSE06 single point, 3 runs (cell with vacuum): from 49 s (24 atoms, 9 k-points) to 99 s (32 atoms, 6 k-points) on 16 vCPUs (AMD EPYC), summing to 3.8 min.", "Together these used 8.7 vCPU-hours.", "These runs were for 4 cuts of its faces together."]}}